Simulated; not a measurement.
{"formula": "RbIn2PuI6", "space_group": "R3", "property": "Bader charges", "method": {"name": "r²SCAN+U (U = 1 eV on Pu), with Bader's analysis of the density", "program": "our DFT code", "known_error": "In our tests on over 100 crystals, our DFT code's and VASP's mean charges of an element differed by 0.01 e in the median, and by about 0.3 e at most, in perchlorates, where our DFT code's match a calculation with all the electrons."}, "notes": ["A Bader charge is not an oxidation state: in a salt it's usually smaller, and in an alloy it also counts how the atoms share the space.", "Our own script averages the atoms' charges, and gives any maximum of the density on a bond between two like atoms of a non-metal or metalloid to those atoms.", "The values leave out spin–orbit coupling.", "The remaining notes are on the crystal's structure and ground state.", "r²SCAN+U can choose the wrong magnetic order, or give one to a crystal that really has none."], "caution": "The crystal's structure or ground state is in some doubt; see the notes after the results.", "structure": {"cell": {"a": 8.692, "c": 22.622}, "sites": [["Rb", "3a", 0, 0, 0], ["In", "3a", 0, 0, 0.1953], ["In", "3a", 0, 0, 0.7091], ["Pu", "3a", 0, 0, 0.5138], ["I", "9b", 0.0516, 0.3524, 0.1054], ["I", "9b", 0.0657, 0.6907, 0.2683]], "relaxed_in": "r²SCAN+U (U = 1 eV on Pu)", "starting_structure": "a calculated one from the Alexandria database"}, "values": {"mean_charges_e": {"Rb": 0.85, "In": 0.66, "Pu": 1.8, "I": -0.66}, "mean_basin_volumes_Å3": {"Rb": 30.8, "In": 34.1, "Pu": 23.4, "I": 55.7}}, "ground_state": {"method": "r²SCAN+U", "program": "our DFT code", "energy_above_hull_meV_per_atom": 34, "magnetic_order": "ferromagnetic", "kind_of_order_is_decided_in_this_method": false}, "notes_on_the_results": {"notes": ["The basins leave out 7% of the cell, where the density is under 0.001 electrons per bohr³.", "The remaining notes are on the crystal's structure and ground state.", "The ground state's moments on plutonium are the spins alone, without the orbital moments that spin–orbit coupling brings. The real moments on plutonium, and their order, may be quite different, or they may vanish.", "The magnetic order is undecided, since the lowest states are too close to rank with confidence. The spins lie 8.7 Å or more apart and hardly couple, so they would be paramagnetic at all but the lowest temperatures.", "An order of the f orbitals strains the crystal by up to 0.5% and shifts atoms by up to 0.03 Å, which is averaged out in the structure that is given."]}, "run_times": {"this_property": ["Our DFT code, r²SCAN+U single point with Bader charges (10 atoms, 80 k-points, spin-polarised): 2.2 min on 16 vCPUs (Intel Xeon)."]}}